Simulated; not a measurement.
{"formula": "Hf2AlSi3", "space_group": "Amm2", "property": "optical response and colour of a metal", "method": {"name": "r²SCAN", "program": "dft", "known_error": "In our tests on 21 metals, its reflectance near 633 nm missed the measured one by 4 percentage points in the median, but by 19 to 28 in copper, TiN and AuAl₂, and in an earlier test by 38 in VN."}, "notes": ["The spectrum is that of independent particles, without local fields or spin–orbit coupling. The free electrons' damping isn't calculated, but taken as 0.1 eV. The transitions between bands are smeared by 0.1 eV, and their lifetimes, which would smooth peaks and dips, are left out.", "A reflectance is a flat surface's at normal incidence, and the colour is that of its mirror reflection in daylight. They and ε are means over polarisations. The film is free-standing and has that mean ε, and the sunlight is AM1.5G. The sphere is far smaller than the wavelength, and a value for a range is a mean over photon energy. The dip is the lowest clear local minimum from 390 to 750 nm, and its place is only rough.", "The lowest plasmon is taken as the first energy at which ε₁ rises through zero with an ε₂ under 2, or under 5 if that zero is sharp. The strongest peak of energy loss can lie far higher. Over 8 eV ε₁ often grazes zero, so the plasmon can be many eV wide, and another zero could have counted. Its energy hasn't been tested against measurement."], "values": {"unscreened_plasma_energy_of_free_electrons_eV": 3.74, "least_unscreened_plasma_energy_over_polarisations_eV": 2.81, "polarisation_of_plasmon_and_onset": "along b", "lowest_plasmon_eV": 18.49, "interband_onset_eV": null, "reflectance_percent": {"450 nm": 50, "550 nm": 49, "633 nm": 48, "650 nm": 48}, "permittivity_at_633_nm": {"ε1": 9.3, "ε2": 20}, "dip_in_reflectance": {"wavelength_nm": 610, "reflectance_percent": 48}, "interband_ε2": {"0.5 eV": 34, "0.75 eV": 29, "1 eV": 29, "1.25 eV": 27, "1.5 eV": 24, "2 eV": 20, "3 eV": 22, "5 eV": 14}, "colour_CIELAB": {"L*": 76, "a*": -1, "b*": -1, "C*": 1}, "sunlight_absorbed_by_an_opaque_piece_percent": 46, "daylight_through_a_10_nm_film_percent": 21, "width_of_hyperbolic_range_eV": 0.0, "absorption_of_a_small_sphere_in_water_um2_per_um3": {"400 to 700 nm": 9.5, "700 to 1350 nm": 4.8}, "mean_interband_ε2_from_800_to_2500_nm": 28}, "structure": {"cell": {"a": 3.683, "b": 3.734, "c": 14.396}, "sites": [["Hf", "2a", 0, 0, 0], ["Hf", "2b", 0.5, 0, 0.1983], ["Al", "2a", 0, 0, 0.3489], ["Si", "2a", 0, 0, 0.6563], ["Si", "2b", 0.5, 0, 0.5426], ["Si", "2b", 0.5, 0, 0.8503]], "relaxed_in": "r²SCAN", "starting_structure": "a guess, made by putting other elements into another crystal's structure, and relaxing or resizing it with learned potentials"}, "ground_state": {"method": "r²SCAN", "program": "dft", "energy_above_hull_meV_per_atom": 13, "magnetic_order": "none"}, "notes_on_the_results": {"notes": ["The free electrons' plasma energy is 3.74 eV (3.4 along a, 4.8 along b and 2.8 along c). The plasmon is given for light polarised along b, where the crystal conducts best. That polarisation's ε₁ first rises through zero at 0.93 eV, but with an ε₂ of 17 that is too damped to count as a plasmon. The lowest zero that is sharp, or has little loss, is the plasmon at 18.49 eV.", "For light polarised along b, the ε₂ of the transitions between bands is already over 1 at 0.3 eV, the lowest energy that is looked at, so no onset is given. A clear window, in which it stays under 1 just above the plasmon, is looked for only where the plasmon lies under 5 eV.", "At 633 nm, depending on the polarisation, it reflects 48% along a, 43% along b and 53% along c, a contrast of 10 points.", "The absorption of a small sphere of it in water has no strong, clear peak between 0.5 and 5 eV, but rises to 38 μm² per μm³ by 5 eV. The sphere's plasmon needs ε₁ near −3.5 and a small ε₂.", "From 3.14 eV to 3.97 eV, ε₁ is negative for one polarisation and positive for another, and that is the widest of several such stretches. But to count as hyperbolic it has to be larger in size than ε₂ in both, and no such range is 0.05 eV wide. Within that stretch it comes nearest at 3.49 eV, where ε is 4.8 + 21i along a, 3.5 + 20i along b and −4.6 + 20i along c."]}, "run_times": {"this_property": ["r²SCAN single point with independent-particle optics (6 atoms, 576 k-points, 288-point k-mesh for the optics, 75 bands, k·p interpolation between the k-points): 61 s on 4 vCPUs (AMD EPYC)."]}}